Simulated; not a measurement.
{"formula": "SiB3", "space_group": "Imma", "property": "point defect", "of": {"defect": "As on Si's site", "site": ["Si", "8i", 0.2315, 0.25, 0.5637]}, "method": {"name": "HSE06 supercell at one k-point, with the atoms held where r²SCAN left them after a search in PBEsol, and corrected for its size", "program": "VASP 6.6.1, with our DFT code for the band gap and the permittivities, our DFT code for the step to the valence-band top, and pydefect 0.10.1 for the correction", "known_error": "Twenty donors' levels were 0.13 eV from measured ones on average, but the eight deeper than 0.1 eV were 0.3 off and the worst 1.2. Any check of this hybrid's levels against measurement, here or in the notes, used r²SCAN's step from the supercell's highest filled level to the valence-band top. None was repeated with the hybrid's own step, which is used here. That step is calculated in our DFT code, and is taken to be the same in VASP."}, "notes": ["Only the nearest neighbours are listed, so longer bonds may be left out.", "The remaining notes are on the crystal's structure and ground state.", "The gap in r²SCAN is typically 20 to 30% too narrow, by our tests."], "caution": "Some of these results are doubtful; see the notes after them.", "values": {"host_band_gap_eV": 2.18, "stable_charges": [1, 0], "further_charges_may_be_stable": true, "transition_levels": [{"charges": "+1/0", "above_valence_band_eV": null, "below_conduction_band_eV": null}]}, "structure": {"cell": {"a": 8.363, "b": 12.555, "c": 6.205}, "sites": [["Si", "8h", 0, 0.1545, 0.0025], ["Si", "8i", 0.2315, 0.25, 0.5637], ["B", "8h", 0, 0.0691, 0.7286], ["B", "8h", 0, 0.0744, 0.2764], ["B", "16j", 0.1107, 0.1126, 0.5027], ["B", "16j", 0.1749, 0.0016, 0.3447]], "relaxed_in": "r²SCAN", "starting_structure": "a calculated one from the Materials Project"}, "ground_state": {"method": "r²SCAN", "program": "our DFT code", "energy_above_hull_meV_per_atom": 0, "magnetic_order": "none"}, "notes_on_the_results": {"notes": ["Charges from +1 to −1 were calculated, in a supercell of 128 atoms whose images lie 10.4 Å apart. There, at one mean-value k-point, away from Γ, VASP relaxed ten defect structures with PBEsol, and then, with r²SCAN, the best at each charge that the defect held. A relaxation stops, often at its first step in the second functional, once it is predicted to gain under 4 meV more in the first or 8 meV in the second, and that gain is counted. One that runs out of steps may have up to 50 meV left. The size correction (after Kumagai and Oba) uses a static permittivity of 8.9 to 15.3 by axis. Of two sites it is on the one that is lowest at a charge of +1, by 0.49 eV in PBEsol. Its other charges were started only there, and on another site its levels may differ.", "VASP then ran HSE06 on three of the defect's structures and on the perfect cell, with the atoms held. Those are the states that were stable in r²SCAN or might become so, and the hybrid hasn't tested any other charge. The valence-band top is the perfect cell's highest level, moved by HSE06's own step from its k-point to the true top, and the gap of 2.2 eV is HSE06's by our DFT code. The step from the perfect cell's highest filled level to the valence-band top is 0.17 eV, by two HSE06 runs in our DFT code on r²SCAN's structures: the perfect supercell at its one k-point, and the crystal's own cell on a k-mesh. Having only one k-point shifts that level, usually downwards through the exact exchange, and counting the step from it cancels that error.", "A carrier is widely spread in the hybrid. In so small a cell its exchange with itself and the size correction then make its level too deep, so that isn't settled.", "A charge of −1 isn't counted, since its last carriers are probably the band's own, which only so small a cell holds near the defect.", "As the Fermi level rises through the gap, the defect's charge seems to go from +1 to 0, then −1. (+1/0) isn't settled, and came out 1.77 eV above the valence-band top and 0.41 eV below the conduction-band bottom. (0/−1) isn't settled, and came out 2.03 eV above the valence-band top and 0.15 eV below the conduction-band bottom.", "Counting from the valence-band top, the study from r²SCAN's energies, in the same gap, has (+1/0) at 1.92 eV.", "At a charge of +1, it has 2 B at 2.08 Å and 1 Si at 2.37 Å, where Si had 2 B at 2.03 Å and 1 Si at 2.33 Å. At a charge of 0, with one unpaired electron and 61% of the atoms' spin on three Si and one As, it has 2 B at 2.01 to 2.07 Å and 2 Si at 2.40 to 2.43 Å, where Si had 2 B at 2.03 Å and 2 Si at 2.33 to 2.58 Å. At a charge of −1, it has 2 B at 1.97 to 2.06 Å and 2 Si at 2.37 Å, where Si had 2 B at 2.03 Å and 1 Si at 2.33 Å.", "At a charge of −1 a carrier has a wide orbital, which in so small a cell gains up to 0.10 eV too much by exchange with itself, so it may be bound that much less."]}, "run_times": {"this_property": ["Our DFT code, r²SCAN single point (32 atoms, 32 k-points): 9 s on 4 vCPUs (AMD EPYC).", "Our DFT code, HSE06 single point with band energies (32 atoms, 36 k-points, bands at 2 k-points): 71 s on 16 vCPUs (AMD EPYC).", "Our DFT code, r²SCAN single point with band energies (32 atoms, 75 k-points, bands at 4 k-points): 5 s on 16 vCPUs (AMD EPYC).", "Our DFT code, r²SCAN DFPT Γ-point phonons, permittivity and Born charges with their ground state (32 atoms, 72 k-points, further k-points of its own for the field's response): 85 s on 16 vCPUs (AMD EPYC).", "pydefect, finite-size charge corrections, 11 runs: 2 to 3 s each on 4 vCPUs, summing to 29 s.", "Our DFT code, HSE06 single point of the perfect supercell for the step to the valence-band top (128 atoms, 1 k-point): 11 s on 16 vCPUs (Intel Xeon).", "Our DFT code, HSE06 single point with band edges for the step to the valence-band top (32 atoms, 80 k-points): 15 s on 16 vCPUs (Intel Xeon).", "Its runs, timed or not, include those on the perfect crystal, and the semilocal search for the defect's structures."]}}